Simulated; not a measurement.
{"property": "core-level binding energies and their shifts (XPS)", "surface": "bare diamond(100), with symmetric dimers (2×1)", "species": "MoO2Cl2 (dichlorodioxomolybdenum), adsorbed whole. Its Mo is bonded to 2 C of the surface; 1 of its O is bonded to 1 C of the surface; 1 of its Cl is bonded to 1 C of the surface.", "structure_from": "r²SCAN+rVV10 in our DFT code relaxed it, after a search with a learned potential. It's the lowest structure found in which the adsorbate stays whole, and its reactions, which may lead lower, weren't searched for. In that functional it lies at -2.93 eV from the clean slab and the free adsorbate.", "series": ["Core levels after adsorption of MoO2Cl2 on the bare (100) faces of group IV, changing the crystal"], "slab": "The slab was cut from the bulk crystal, with 8 atomic layers and a back of H-ended dimers. The lowest 3 layers and their H are held. Here its cell has 128 C, 16 H, Mo, 2 O and 2 Cl in all, on 1.01 nm², which makes 0.99 of the added species per nm².", "definition": "A binding energy is the energy that takes one electron out of that atom's core shell, with the other electrons relaxed and the nuclei held, as in the main line of an X-ray photoelectron spectrum (XPS). It counts from the clean face's vacuum level, with the substrate's own lines held where they are on the clean face, as spectra are aligned in practice. A measured spectrum counts from the sample's Fermi level, and so lies several eV lower, so it's the distances between the lines here, the substrate's included, that compare with one. A shift is this line less the other, so that a positive one is a higher binding energy. Its initial-state part is the change in the depth of the shell's Kohn–Sham level without a hole, and its final-state part is the rest, which is negative where the hole is better screened. Satellites, multiplets and vibrations are left out.", "method": "Plane-wave PAW DFT in VASP 6.6.1, in r²SCAN, HSE06 and PBEsol, all on that one structure, with a cutoff of 450 eV, real-space projectors, Gaussian smearing of 0.05 eV, a shifted 2×2 mesh, and the Coulomb kernel cut off across the vacuum. The PAW files are C, H, Mo_sv, O and Cl_GW. Each energy is the difference of two self-consistent total energies, with and without the hole (ΔSCF). The hole is spherical and has no spin, and the rest of the core is frozen. The runs have no spin. The electron leaves the slab. Our own classical correction turns the thin slab, with a hole in every cell, into a thick solid with one hole. It treats the hole as a charge in a layered dielectric (after Komsa and Pasquarello, Phys. Rev. Lett. 110, 095505, 2013), whose permittivity is the slab's own answer to a field in r²SCAN. With a hole the bands' fillings are held, with few or no empty bands, so VASP's warnings of too few bands and of their order are expected. The energy is minimised until a step gains under 3 meV, or for at most 16 steps (twice, if those still gain over 30), in PBEsol from the ground state's orbitals, and then in each other functional from the last one's. That aims at the state which grows out of the ground state, though where the hole pulls an empty level down, electrons can drift into it. HSE06 took one point of that mesh, plus r²SCAN's change from there to the whole mesh. Charges are Bader's, from critic2, and count the hole's own. They're only a rough guide to a shift, since a hole makes its atom's basin swell, and the border between two atoms of one element moves easily. So a species' gain of Bader electrons overstates what the hole draws from the slab, most of all where its atom is bonded to the surface. A bond here is a distance within about 0.4 Å of the sum of two covalent radii.", "scale": "", "known_errors": "Our lab check was on bare and ended faces of Si, Ge, diamond and SiC, small organic molecules on Si and Ge, and bare III–V faces. r²SCAN missed 31 measured shifts between two lines of one element in one sample by 0.12 eV on average, or 25% of their mean size (HSE06 by 0.12 eV and PBEsol by 0.14 eV), and by 0.6 at most, and had the right sign in 24 of the 25 of 0.2 eV or more. It missed 6 distances between lines of unlike elements by 0.17 eV on average, or 0.06% (HSE06 by 0.16 eV and PBEsol by 0.24 eV), and by 0.3 at most. In a change of those from one species or surface to another it missed by 0.23 eV, or 25% of the changes' mean size. That met our own marks. It had no case like this one, with such a species on this sort of substrate, so these values' errors may be larger. A transition metal's own line in a compound is less sure: r²SCAN missed 6 measured shifts of Ti, Cr, Fe and Co between gases by 0.45 eV on average, or 18% (HSE06 by 0.30 eV). The scale of Mo is set in a metallic crystal, and carries over to other materials less well. On such scales r²SCAN's binding energies of gases were off from measurements by -0.1 to +0.1 eV for Sn, -1.2 to -0.3 eV for Ti, -1.1 to -0.3 eV for Cr, +0.3 to +0.4 eV for Fe and +0.2 to +0.9 eV for Co (at most 0.3%), and no other element was tested. A distance between such a line and another element's has that error too, and shifts between like compounds should be surer. On the molecules by which we chose the PAW files, r²SCAN's shifts differed on average from those of all-electron PySCF, whose whole core relaxes, by 0.17 eV for Mo (3%; 4 molecules; 0.04 eV in the final-state part alone), 0.09 eV for Cl (3%; 7 molecules; 0.03 eV in the final-state part alone), 0.03 eV for O (2%; 8 molecules; 0.05 eV in the final-state part alone) and 0.05 eV for C (1%; 10 molecules; 0.03 eV in the final-state part alone). In tests on a few insulators and semiconductors, a line moved by 0.03 eV on average and 0.16 at most with the holes twice as far apart, at the same coverage (21 holes, in PBEsol); by 0.03 eV on average and 0.10 at most with a thicker slab (9 holes, in PBEsol); by 0.01 eV on average and 0.08 at most with a finer k-mesh (15 holes, in PBEsol); by 0.03 eV on average and 0.13 at most with a cutoff of 600 eV and exact projectors (9 holes, in r²SCAN). No shift of a surface species from a free molecule was checked against measurements, and such a one also has the error of the face's vacuum level. The lines are for this coverage, and include the field of the species in the other cells. In three PBEsol tests outside metals, a quarter of the coverage moved a line by 0.14 to 0.37 eV, or 14 to 27% of the species' change to the vacuum level. A line also depends on its structure: bonds 0.02 Å shorter moved one molecule's Hf 4f by 0.22 eV.", "doubts_on_the_structure": ["It counts as whole, but has 1 Mo–Cl bond stretched by over 18%, and so has gone part of the way to a reaction."], "substrate": {"about": "Its own lines are of a hole on one atom near the clean slab's middle, which is only 3 Å under its outermost atoms, moved by their initial-state shifts to the mean of that element's atoms there.", "binding_energy_eV": {"C 1s": {"r²SCAN": 290.95, "HSE06": 291.0, "PBEsol": 291.06}}, "standard_deviation_of_those_atoms'_levels_in_r²SCAN_eV": {"C": 0.3}, "electronic_permittivity_in_the_slab's_middle_in_r²SCAN": 6.3, "change_of_the_vacuum_level_from_the_clean_face's_in_r²SCAN_eV": 0.27}, "lines": [{"line": "Mo 3d5/2", "atom": "Mo1", "which_is": "Mo in MoO2Cl2, bonded to 2 O and 2 Cl, and to 2 C of the surface", "atoms_like_it_with_itself": 1, "bond_lengths_ang": {"O": [1.66, 1.97], "Cl": [2.34, 2.82], "surface C": [2.08, 2.22]}, "height_over_the_clean_face's_outermost_heavy_atom_ang": 2.0, "doubt": "Its energy was slow to settle, probably as electrons drifted into a level that the hole pulls down. So every functional's value may include some or all of that transfer, and a measured line may be split, or lie higher. ", "binding_energy_eV": {"r²SCAN": 236.28, "HSE06": 236.94, "PBEsol": 236.02}, "shifts": [{"from": "free MoO2Cl2's Mo bonded to 2 O and 2 Cl", "eV": {"r²SCAN": -3.33, "HSE06": -3.33, "PBEsol": -3.12}, "initial-state_part_in_r²SCAN_eV": -0.59, "final-state_part_in_r²SCAN_eV": -2.74}], "in_r²SCAN": {"bader_charge_without_and_with_the_hole_e": [2.17, 1.78], "species'_gain_of_bader_electrons_with_the_hole": 0.85, "correction_for_the_hole's_images_already_included_eV": 2.6}}, {"line": "Cl 2p3/2", "atom": "Cl2", "which_is": "Cl in MoO2Cl2, bonded to Mo, and to C of the surface", "atoms_like_it_with_itself": 1, "bond_lengths_ang": {"Mo": [2.82], "surface C": [1.79]}, "height_over_the_clean_face's_outermost_heavy_atom_ang": 1.7, "binding_energy_eV": {"r²SCAN": 205.59, "HSE06": 205.65, "PBEsol": 205.6}, "shifts": [{"from": "free MoO2Cl2's Cl bonded to Mo", "eV": {"r²SCAN": -0.95, "HSE06": -0.94, "PBEsol": -0.97}, "initial-state_part_in_r²SCAN_eV": 0.56, "final-state_part_in_r²SCAN_eV": -1.51}], "in_r²SCAN": {"bader_charge_without_and_with_the_hole_e": [-0.24, 0.22], "species'_gain_of_bader_electrons_with_the_hole": 0.43, "correction_for_the_hole's_images_already_included_eV": 2.74}}, {"line": "O 1s", "atom": "O3", "which_is": "O in MoO2Cl2, bonded to Mo, and to C of the surface", "atoms_like_it_with_itself": 1, "bond_lengths_ang": {"Mo": [1.97], "surface C": [1.41]}, "height_over_the_clean_face's_outermost_heavy_atom_ang": 1.4, "binding_energy_eV": {"r²SCAN": 536.99, "HSE06": 536.97, "PBEsol": 537.09}, "shifts": [{"from": "free MoO2Cl2's O bonded to Mo", "eV": {"r²SCAN": -1.4, "HSE06": -1.47, "PBEsol": -1.37}, "initial-state_part_in_r²SCAN_eV": -0.15, "final-state_part_in_r²SCAN_eV": -1.25}], "in_r²SCAN": {"bader_charge_without_and_with_the_hole_e": [-1.07, -0.67], "species'_gain_of_bader_electrons_with_the_hole": 0.4, "correction_for_the_hole's_images_already_included_eV": 2.74}}, {"line": "Cl 2p3/2", "atom": "Cl4", "which_is": "Cl in MoO2Cl2, bonded to Mo", "atoms_like_it_with_itself": 1, "bond_lengths_ang": {"Mo": [2.34]}, "height_over_the_clean_face's_outermost_heavy_atom_ang": 3.2, "binding_energy_eV": {"r²SCAN": 203.53, "HSE06": 203.53, "PBEsol": 203.6}, "shifts": [{"from": "free MoO2Cl2's Cl bonded to Mo", "eV": {"r²SCAN": -3.02, "HSE06": -3.06, "PBEsol": -2.97}, "initial-state_part_in_r²SCAN_eV": -1.45, "final-state_part_in_r²SCAN_eV": -1.57}], "in_r²SCAN": {"bader_charge_without_and_with_the_hole_e": [-0.54, 0.09], "species'_gain_of_bader_electrons_with_the_hole": 0.36, "correction_for_the_hole's_images_already_included_eV": 3.01}}, {"line": "O 1s", "atom": "O5", "which_is": "O in MoO2Cl2, bonded to Mo", "atoms_like_it_with_itself": 1, "bond_lengths_ang": {"Mo": [1.66]}, "height_over_the_clean_face's_outermost_heavy_atom_ang": 2.7, "doubt": "Its energy was slow to settle, probably as electrons drifted into a level that the hole pulls down. So every functional's value may include some or all of that transfer, and a measured line may be split, or lie higher. ", "binding_energy_eV": {"r²SCAN": 536.47, "HSE06": 536.61, "PBEsol": 536.61}, "shifts": [{"from": "free MoO2Cl2's O bonded to Mo", "eV": {"r²SCAN": -1.92, "HSE06": -1.83, "PBEsol": -1.85}, "initial-state_part_in_r²SCAN_eV": 0.23, "final-state_part_in_r²SCAN_eV": -2.15}], "in_r²SCAN": {"bader_charge_without_and_with_the_hole_e": [-0.71, -0.5], "species'_gain_of_bader_electrons_with_the_hole": 0.56, "correction_for_the_hole's_images_already_included_eV": 2.72}}, {"line": "C 1s", "atom": "C6", "which_is": "surface C bonded to 3 C, and to Mo of the species", "atoms_like_it_with_itself": 2, "bond_lengths_ang": {"C": [1.51, 1.51, 1.52], "species Mo": [2.08]}, "height_over_the_clean_face's_outermost_heavy_atom_ang": 0.0, "binding_energy_eV": {"r²SCAN": 289.71, "HSE06": 289.87, "PBEsol": 289.86}, "shifts": [{"from": "the substrate's own line", "eV": {"r²SCAN": -1.24, "HSE06": -1.13, "PBEsol": -1.2}, "initial-state_part_in_r²SCAN_eV": -0.87, "final-state_part_in_r²SCAN_eV": -0.37}], "in_r²SCAN": {"bader_charge_without_and_with_the_hole_e": [-0.21, -1.06], "range_of_the_like_atoms'_initial-state_shifts_from_this_one_eV": [0.0, 0.24], "correction_for_the_hole's_images_already_included_eV": 2.64}}, {"line": "C 1s", "atom": "C7", "which_is": "surface C bonded to 3 C, and to Cl of the species", "atoms_like_it_with_itself": 1, "bond_lengths_ang": {"C": [1.5, 1.52, 1.65], "species Cl": [1.79]}, "height_over_the_clean_face's_outermost_heavy_atom_ang": 0.1, "binding_energy_eV": {"r²SCAN": 291.84, "HSE06": 291.99, "PBEsol": 291.9}, "shifts": [{"from": "the substrate's own line", "eV": {"r²SCAN": 0.89, "HSE06": 0.99, "PBEsol": 0.84}, "initial-state_part_in_r²SCAN_eV": 1.03, "final-state_part_in_r²SCAN_eV": -0.14}], "in_r²SCAN": {"bader_charge_without_and_with_the_hole_e": [0.04, -0.78], "correction_for_the_hole's_images_already_included_eV": 2.62}}, {"line": "C 1s", "atom": "C8", "which_is": "surface C bonded to 3 C, and to O of the species", "atoms_like_it_with_itself": 1, "bond_lengths_ang": {"C": [1.53, 1.55, 1.65], "species O": [1.41]}, "height_over_the_clean_face's_outermost_heavy_atom_ang": 0.1, "binding_energy_eV": {"r²SCAN": 292.13, "HSE06": 292.26, "PBEsol": 292.18}, "shifts": [{"from": "the substrate's own line", "eV": {"r²SCAN": 1.17, "HSE06": 1.26, "PBEsol": 1.11}, "initial-state_part_in_r²SCAN_eV": 1.23, "final-state_part_in_r²SCAN_eV": -0.06}], "in_r²SCAN": {"bader_charge_without_and_with_the_hole_e": [0.57, -0.41], "correction_for_the_hole's_images_already_included_eV": 2.6}}], "agreement_of_the_functionals": {"shifts_whose_sign_they_agree_on": 8, "shifts_whose_sign_they_disagree_on": 0, "their_mean_span": "0.12 eV, or 7% of the shifts' mean size"}, "clean_face's_top_atoms'_binding_energies_in_r²SCAN_eV": ["C bonded to 3 C, 0.0 Å deep: 289.79", "C bonded to 4 C, 0.7 Å deep: 290.90", "C bonded to 4 C, 1.7 Å deep: 290.50", "C bonded to 4 C, 1.5 Å deep: 291.21"], "structure": {"about": "In Å, with z along the outward normal. The atoms with lines are numbered, and the rest of the species and the slab's nearest atoms follow.", "cell_ang": [[10.062, 0.0, 0.0], [0.0, 10.062, 0.0], [0.0, 0.0, 21.0]], "atoms": ["Mo1 0.00 0.00 0.00", "Cl2 2.09 -1.87 -0.32", "O3 1.65 0.92 -0.54", "Cl4 -0.69 -1.89 1.20", "O5 -1.13 1.00 0.68", "C6 -0.46 0.49 -1.97", "C7 2.02 -1.13 -1.94", "C8 1.96 0.52 -1.85", "C 3.26 -1.45 -2.72", "C 0.77 0.88 -2.75", "C -0.49 -1.02 -1.91", "C -1.75 0.89 -2.67", "C 0.76 -1.47 -2.72", "C 3.25 0.90 -2.63", "C 0.77 -0.27 -3.73", "C -1.74 -0.26 -3.72", "C 3.24 -0.25 -3.71", "C -1.75 -1.45 -2.68", "C 4.52 -0.98 -2.02", "C -3.01 0.40 -1.99", "C 4.52 0.40 -2.00", "C 3.27 -2.82 -3.50", "C 0.76 2.22 -3.51", "C 0.75 -2.82 -3.49", "C -1.76 2.22 -3.48", "C 3.27 2.22 -3.48", "C -0.50 -0.27 -4.57", "C 2.01 -0.27 -4.58", "C -3.01 -0.97 -2.01", "C 2.01 -2.82 -4.43", "C -0.50 2.22 -4.43", "C 2.02 2.22 -4.43"]}, "run_times": ["the ground state of a slab in VASP, in PBEsol and then r²SCAN, with its answer to a field (149 atoms): 551 s on 16 vCPUs (Intel Xeon).", "the ground state of a slab in VASP, in PBEsol and then r²SCAN and then HSE06 (149 atoms): 1,391 s on 16 vCPUs (AMD EPYC).", "a core hole of a slab in VASP, in PBEsol and then r²SCAN, 8 runs (149 atoms): 281 to 471 s each on 16 vCPUs (AMD EPYC, Intel Xeon).", "a core hole of a slab in VASP, in PBEsol and then r²SCAN and then HSE06, 8 runs (149 atoms): 561 to 1,081 s each on 16 vCPUs (AMD EPYC, Intel Xeon).", "a core hole of a slab in VASP, in r²SCAN, 2 runs (149 atoms): 423 to 522 s each on 16 vCPUs (AMD EPYC, Intel Xeon).", "a core hole of a slab in VASP, in r²SCAN and then HSE06, 2 runs (149 atoms): 699 to 915 s each on 16 vCPUs (AMD EPYC, Intel Xeon)."]}